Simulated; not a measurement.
{"formula": "La6SbAs3Te2", "space_group": "C2/m", "property": "relaxed structure and formation energy", "method": {"name": "r²SCAN+rVV10", "program": "dft"}, "notes": ["A learned potential took the relaxation's first steps, and DFT finished it. No distortion of lower symmetry was looked for, except any that an order of spins or orbitals brings, so the crystal may be unstable against one.", "The values with spin–orbit coupling rest on a further run, with no atom moved. All the others leave it out.", "The hull is built from a list of measured and predicted phases of these elements, in the same method. Most of those were relaxed by a learned potential and then loosely by DFT, which in a few left the potential's cell as it was.", "The states at the Fermi level are averaged over about 0.1 eV.", "A label such as La1 counts that element's sites, in the structure's order.", "The formation energy is relative to double hcp La, rhombohedral Sb, grey As and trigonal Te.", "Our list of phases has no other structure of this formula, so none was compared."], "structure": {"cell": {"a": 19.57, "b": 4.449, "c": 8.996, "beta": 104.19}, "sites": [["La", "4i", 0.1604, 0, 0.5976], ["La", "4i", 0.1699, 0, 0.0691], ["La", "4i", 0.4953, 0, 0.2572], ["Sb", "2a", 0, 0, 0], ["As", "2c", 0, 0, 0.5], ["As", "4i", 0.3325, 0, 0.167], ["Te", "4i", 0.3323, 0, 0.6646]], "relaxed_in": "r²SCAN+rVV10", "before_relaxation": {"source": "a calculated one from the Alexandria database", "space_group": "C2/m", "cell": {"a": 19.626, "b": 4.46, "c": 9.019, "beta": 104.19}, "sites": [["La", "4i", 0.1604, 0, 0.5975], ["La", "4i", 0.17, 0, 0.0691], ["La", "4i", 0.4953, 0, 0.2575], ["Sb", "2a", 0, 0, 0], ["As", "2c", 0, 0, 0.5], ["As", "4i", 0.3326, 0, 0.1671], ["Te", "4i", 0.3323, 0, 0.6647]]}}, "values": {"formation_energy_eV_per_atom": -1.836, "energy_above_hull_meV_per_atom": 4, "cohesive_energy_eV_per_atom": 5.37, "band_gap_eV": 0.0, "states_at_fermi_level_per_eV_per_atom": 0.37, "unenhanced_sommerfeld_coefficient_mJ_per_K2_per_mol_of_atoms": 0.88, "density_g_per_cm3": 6.28, "volume_Å3_per_atom": 31.64, "magnetic_order": "none", "formation_energy_with_spin_orbit_eV_per_atom": -1.837, "band_gap_with_spin_orbit_eV": 0.0, "states_at_fermi_level_with_spin_orbit_per_eV_per_atom": 0.37, "dimensions_of_bonding": 3, "is_polar": false, "nearest_neighbours_Å": {"La–As": 3.05, "La–Sb": 3.23, "La–Te": 3.27}, "neighbours": {"La1": "3 As at 3.05 Å and 3 Te at 3.27 Å [LaAs₃Te₃ octahedron, angles 85 to 94°]", "La2": "3 As (2 at 3.07 and 1 at 3.09 Å), 1 Sb at 3.23 Å and 2 Te at 3.28 Å", "La3": "3 As (1 at 3.09 and 2 at 3.10 Å), 2 Sb at 3.23 Å and 1 Te at 3.27 Å [LaAs₃Te, with angles of 90, 92 and 177°]", "Sb": "6 La at 3.23 Å [octahedron, angles 86 to 94°]", "As1 and As2": "6 La at 3.05 to 3.10 Å", "Te": "6 La (4 at 3.27 and 2 at 3.28 Å)"}, "lowest_mixture_of_other_formulas": [{"formula": "La3As2Te", "space_group": "P-3m1", "share_of_atoms": 0.6, "formation_energy_eV_per_atom": -1.896, "structure_is_from": "OQMD"}, {"formula": "La2AsTe", "space_group": "R-3m", "share_of_atoms": 0.2, "formation_energy_eV_per_atom": -1.906, "structure_is_from": "Alexandria"}, {"formula": "La6Sb5Te", "space_group": "C2/m", "share_of_atoms": 0.2, "formation_energy_eV_per_atom": -1.609, "structure_is_from": "Alexandria"}], "energy_above_that_mixture_meV_per_atom": 4}, "notes_on_the_results": {"notes": ["Through its 3 As and 3 Te, La1 shares edges with 12 La, and corners with 6 La (La–As/Te–La 178 to 180°). Through its 3 As and 2 Te, La2 shares edges with 8 La, and corners with 9 La (La–As/Te–La 91 to 179°). Through its 3 As and 1 Te, La3 shares edges with 5 La, and corners with 10 La (La–As/Te–La 91 to 180°). That count leaves out Sb.", "No lower state came from starting with parallel spins."], "on_the_method": {"known_error": "On compounds with a large volume per atom in our tests, it missed measured formation enthalpies by 0.06 eV per atom and volumes by 1.7% on average. Its competing phases and elements may have used any of our builds. Put on one zero, their energies agreed within 0.13 meV per atom in nine of ten, but about one magnetic run in fifty ended in another state."}}, "run_times": {"relaxation_and_ground_state": ["The learned potential PET-MAD, first guess at the structure, which DFT may not use (12 atoms): 10 s on 4 vCPUs (Intel Xeon).", "r²SCAN+rVV10 single point (12 atoms, 24 k-points, spin-polarised): 19 s on 4 vCPUs (AMD EPYC).", "r²SCAN+rVV10 single point, 4 runs (12 atoms): from 10 s (96 k-points, light settings) to 18 s (270 k-points) on 16 vCPUs (AMD EPYC), summing to 57 s.", "r²SCAN+rVV10 relaxation (12 atoms, 108 k-points, 5 steps): 19 s on 16 vCPUs (AMD EPYC).", "r²SCAN+rVV10 single point with band energies (12 atoms, 135 k-points, bands at 196 k-points): 24 s on 16 vCPUs (AMD EPYC).", "r²SCAN+rVV10 single point with density of states (12 atoms, 80 k-points, 640-point k-mesh for the density of states): 29 s on 16 vCPUs (Intel Xeon).", "r²SCAN+rVV10+SOC single point with density of states (12 atoms, 80 k-points, 640-point k-mesh for the density of states): 1.8 min on 16 vCPUs (AMD EPYC).", "Together these used 65 vCPU-minutes."]}}